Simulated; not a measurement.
{"formula": "AgCdGaF6", "space_group": "P-31c", "property": "effective masses", "method": {"name": "r²SCAN without spin–orbit coupling or phonons, as the bare bands' conductivity masses, averaged over each edge's carriers at 300 K", "program": "The DFT code and BoltzTraP2 26.3.1"}, "notes": ["A carrier's mass is the harmonic mean over directions.", "The distance to the next band is the least at one k-point, among the states within 0.1 eV of the edge.", "Spin–orbit coupling splits a degenerate valence top, and can make the holes' density-of-states mass lighter.", "The remaining notes are on the crystal's structure and ground state.", "r²SCAN puts Cu's and Ag's filled d levels too high, so such a compound's gap is typically 1 to 2 eV too narrow, and can close."], "caution": "Some of these results are doubtful; see the notes after them.", "structure": {"cell": {"a": 5.596, "c": 9.547}, "sites": [["Ag", "2b", 0, 0, 0], ["Cd", "2c", "1/3", "2/3", 0.25], ["Ga", "2d", "2/3", "1/3", 0.25], ["F", "12i", 0.0449, 0.3918, 0.6391]], "relaxed_in": "r²SCAN", "starting_structure": "a calculated one from the Alexandria database"}, "values": {"electron_mass_mₑ": 0.5, "electron_masses_by_direction_mₑ": {"in the ab plane": 0.48, "along c": 0.54}, "electron_density_of_states_mass_mₑ": 0.49, "effective_density_of_conduction_states_at_300_K_per_cm3": 8.7e+18, "conduction_bottom_at": "Γ", "distance_to_the_next_conduction_band_eV": 1.49, "hole_mass_mₑ": 6.3, "hole_masses_by_direction_mₑ": {"in the ab plane": 6.7, "along c": 5.6}, "hole_density_of_states_mass_mₑ": 21, "effective_density_of_valence_states_at_300_K_per_cm3": 2.4e+21, "valence_top_at": "Γ", "distance_to_the_next_valence_band_eV": 0.0}, "ground_state": {"method": "r²SCAN", "program": "dft", "energy_above_hull_meV_per_atom": 39, "magnetic_order": "none"}, "notes_on_the_results": {"notes": ["Two bands meet at the valence top, to within 5 meV.", "The gap of these bands, 2.11 eV, is well under HSE06's with spin–orbit coupling, 3.59, so their edges may be other states than the real ones, or have other shapes."], "on_the_method": {"known_error": "We have no test on bands as narrow as its holes', whose masses depend strongly on the functional, and whose real carriers often hop as small polarons."}}, "run_times": {"this_property": ["r²SCAN single point with band energies (18 atoms, 48 k-points, bands at 40 k-points): 23 s on 4 vCPUs (Intel Xeon).", "r²SCAN single point with band energies, 4 runs (18 atoms, 48 k-points): from 6 s (bands at 67 k-points) to 37 s (bands at 320 k-points) on 16 vCPUs, summing to 75 s.", "BoltzTraP2, band interpolation and Boltzmann transport (18 atoms, 5 bands, 312 irreducible k-points): 5 s on 4 vCPUs (AMD EPYC).", "Together these used 22 vCPU-minutes."]}}